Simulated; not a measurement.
{"formula": "CuCoV4O12", "space_group": "P1", "property": "magnetic ordering temperature, exchange couplings and magnons", "method": {"name": "r²SCAN+U (U = 2.3 eV on Co and 1 eV on V) fit to collinear orders' energies, with a classical Monte Carlo", "program": "The DFT code and UppASD 6.0.2", "known_error": "On oxides and fluorides with a U it was mostly too low, and came within a quarter of the measured ordering temperature for 7 of 9 in our first test but only 1 of 11 in a second, where it gave 0.1 to 2 times the measured one, and it was far too high for a ferromagnetic iodide."}, "notes": ["These values belong to the calculated collinear order, which may well not be the real one, and another order would have others.", "The couplings are from the energies of collinear orders, with the relaxed crystal held. 20 runs were made, in cells of up to 72 atoms. The k-meshes have 12 to 24 points.", "The Curie–Weiss temperature is much rougher than an ordering temperature, and can have the wrong sign where couplings compete.", "With a U the couplings and magnons may still be too strong. Classical spins order too low, which can hide that in the temperature.", "The remaining notes are on the crystal's structure and ground state.", "r²SCAN binds monovalent Cu in oxides too weakly against divalent Cu and the metal, by about 0.1 eV for each Cu atom in our test against measurement. So it makes Cu₂O unstable against CuO and Cu, though the real one is stable.", "r²SCAN+U can choose the wrong magnetic order, or give one to a crystal that really has none.", "With a U, an order of the d orbitals can distort a crystal far more than it really does."], "caution": "Some of these results are doubtful; see the notes after them.", "structure": {"cell": {"a": 5.845, "b": 6.562, "c": 6.577, "alpha": 83.76, "beta": 76.05, "gamma": 75.6}, "sites": [["Cu", "1a", 0, 0, 0], ["Co", "1a", 0.5035, 0.8359, 0.1631], ["V", "1a", 0.0143, 0.5289, 0.8769], ["V", "1a", 0.4853, 0.3073, 0.2942], ["V", "1a", 0.5182, 0.7083, 0.6917], ["V", "1a", 0.9916, 0.1203, 0.4715], ["O", "1a", 0.023, 0.2927, 0.9972], ["O", "1a", 0.1, 0.9509, 0.2739], ["O", "1a", 0.1917, 0.2873, 0.4383], ["O", "1a", 0.3063, 0.5448, 0.7362], ["O", "1a", 0.4227, 0.8832, 0.8756], ["O", "1a", 0.4676, 0.5412, 0.1719], ["O", "1a", 0.5276, 0.833, 0.4597], ["O", "1a", 0.5855, 0.1239, 0.1181], ["O", "1a", 0.6995, 0.2656, 0.4555], ["O", "1a", 0.8141, 0.5635, 0.7085], ["O", "1a", 0.9012, 0.7262, 0.0472], ["O", "1a", 0.983, 0.9986, 0.7068]], "relaxed_in": "r²SCAN+U (U = 2.3 eV on Co and 1 eV on V)", "starting_structure": "a calculated one from the Alexandria database"}, "values": {"neel_temperature_K": null}, "ground_state": {"method": "r²SCAN+U", "program": "dft", "energy_above_hull_meV_per_atom": 9, "magnetic_order": "antiferromagnetic", "kind_of_order_is_decided_in_this_method": false}, "notes_on_the_results": {"notes": ["The fit is too poor for any of the figures below to be given as a value. Such a misfit comes from couplings of more than two spins, from orbitals that are filled differently in different orders, or from longer couplings than could be fitted.", "They are fitted to E = −Σ J e·e over pairs of unit vectors, so a positive J favours parallel spins. There are 7 couplings, out to 6.6 Å, which take in those of longer bonds. Of the couplings, 3 are too small to tell from none, and taken as none. The fit has no separate term for 3 bonds within that reach, the shortest at 6.56 Å, so their couplings are either missing or taken in by others. The fit misses the energies by 0.15 meV per spin, where those energies span 1.5 meV per spin. The spins are Cu 1.0 and Co 3.0 μB, by the orders' net moments.", "The chief couplings in meV, each with the first atom's number of such neighbours and how their spins lie: Cu–Co +0.75 (1 at 3.25 Å, parallel), +0.19 (1 at 3.27 Å, parallel), −0.17 (1 at 5.66 Å, opposed); Cu–Cu +0.25 (2 at 6.56 Å, parallel).", "All of one atom's couplings add up to: Cu +1.62, Co +1.11 meV. In such a sum each counts as positive where it favours this order. In the model, parallel spins lie 0.17 meV per spin above this order, with the structure held.", "In the model this order is stable against every small turn, so no spiral, canting or other order lies lower.", "In a classical Monte Carlo (UppASD) it orders at 2.8 K, against 5.4 K in mean field. The Curie–Weiss temperature is +2.0 K for these classical spins.", "Magnons, by UppASD's linear spin-wave theory without anisotropy: their band is 4.5 meV wide, and long waves travel at 0.21 km/s in the fastest direction and 0.11 in the slowest.", "With the same couplings, quantum spins that all had one S would have mean-field and Curie–Weiss temperatures (S + 1)/S times as large as these classical ones. But the model's moments differ in size, and if the real spins do too, no such factor holds.", "The remaining notes are on the crystal's structure and ground state.", "The crystal's structure is within 0.1 Å of space group C2.", "The crystal's relaxation began in space group C2 with 18 atoms in the primitive cell, and didn't keep that symmetry.", "The magnetic order is undecided, since the lowest states are too close to rank with confidence.", "The gap depends on the order: in r²SCAN+U and on the same k-points, another state, with a net moment of 4.0 μB per formula unit, has a gap that is 0.08 eV narrower.", "The crystal has moments on Cu, which has no U, and in our tests on such compounds the gap in r²SCAN+U was typically a third of HSE06's."]}, "run_times": {"this_property": ["r²SCAN+U single point, 20 runs (spin-polarised): from 42 s (36 atoms, 24 k-points) to 2.2 min (72 atoms, 12 k-points) on 16 vCPUs (AMD EPYC), summing to 26 min.", "UppASD, classical Heisenberg Monte Carlo temperature scan with the model's ground state and spin waves (4 spins and 8 couplings per cell, supercells of some thousands of spins): 20 s on 16 vCPUs (AMD EPYC).", "Together these used 7.1 vCPU-hours."]}}